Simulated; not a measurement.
{"formula": "RbTl2RuF8", "space_group": "P2/m", "property": "Bader charges", "method": {"name": "r²SCAN, with Bader's analysis of the density", "program": "our DFT code", "known_error": "In our tests on over 100 crystals, our DFT code's and VASP's mean charges of an element differed by 0.01 e in the median, and by about 0.3 e at most, in perchlorates, where our DFT code's match a calculation with all the electrons."}, "notes": ["Sites are numbered by element in the order of the structure's list, and are given only where an element's atoms differ by 0.05 e or more.", "A Bader charge is not an oxidation state: in a salt it's usually smaller, and in an alloy it also counts how the atoms share the space.", "Our own script averages the atoms' charges, and gives any maximum of the density on a bond between two like atoms of a non-metal or metalloid to those atoms.", "The values leave out spin–orbit coupling.", "The remaining notes are on the crystal's structure and ground state.", "The magnetic orders were compared without spin–orbit coupling, which is strong on Ru, and can change which is lowest.", "r²SCAN can choose the wrong magnetic order, or give one to a crystal that really has none."], "caution": "The crystal's structure or ground state is in some doubt; see the notes after the results.", "structure": {"cell": {"a": 4.713, "b": 8.047, "c": 6.44, "beta": 96.2}, "sites": [["Rb", "1a", 0, 0, 0], ["Tl", "2l", 0.5, 0.2401, 0.5], ["Ru", "1b", 0, 0.5, 0], ["F", "2m", 0.4836, 0, 0.7283], ["F", "2n", 0.352, 0.5, 0.1617], ["F", "4o", 0.1119, 0.3317, 0.8232]], "relaxed_in": "r²SCAN", "starting_structure": "a calculated one from the Alexandria database"}, "values": {"mean_charges_e": {"Rb": 0.92, "Tl": 0.89, "Ru": 2.5, "F": -0.65}, "charges_of_unlike_sites_e": {"F1": -0.8, "F2": -0.58, "F3": -0.61}, "mean_basin_volumes_Å3": {"Rb": 27.2, "Tl": 32.7, "Ru": 9.4, "F": 16.1}}, "ground_state": {"method": "r²SCAN", "program": "our DFT code", "energy_above_hull_meV_per_atom": 89, "magnetic_order": "antiferromagnetic"}, "notes_on_the_results": {"notes": ["The basins leave out 5% of the cell, where the density is under 0.001 electrons per bohr³.", "The remaining notes are on the crystal's structure and ground state.", "Without a U, the gap in r²SCAN of a compound with moments on an open d shell can be several times too narrow."]}, "run_times": {"this_property": ["Our DFT code, r²SCAN single point with Bader charges (24 atoms, 90 k-points, spin-polarised): 42 s on 16 vCPUs (Intel Xeon)."]}}